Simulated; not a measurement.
{"formula": "HfNi5", "space_group": "F-43m", "property": "magnetocrystalline anisotropy and orbital moments", "method": {"name": "r²SCAN with spin–orbit coupling, by second variation with a local stand-in for r²SCAN's exchange–correlation kernel in the spins' response", "program": "dft", "known_error": "We haven't tested its orbital moments against measurements."}, "notes": ["Orbital moments are means over a site's atoms, within atomic spheres, in second variation, and positive where parallel to the atom's spin.", "The finest k-mesh has 512 points, with 52 empty bands and a smearing of 0.1 eV.", "An element's sites are numbered as they come in the structure.", "The remaining notes are on the crystal's structure and ground state.", "r²SCAN can give a metal moments that are too large, or that the real one lacks, and can choose the wrong order."], "caution": "The crystal's structure or ground state is in some doubt; see the notes after the results.", "structure": {"cell": {"a": 6.618}, "sites": [["Hf", "4a", 0, 0, 0], ["Ni", "4c", 0.25, 0.25, 0.25], ["Ni", "16e", 0.6237, 0.6237, 0.6237]], "relaxed_in": "r²SCAN", "starting_structure": "a calculated one from the Materials Project"}, "values": {"anisotropy_constant_MJ_per_m3": null, "spin_magnetisation_T": 0.22, "orbital_moments_μB": {"spins along a": {"Hf": -0.006, "Ni1": 0.067, "Ni2": 0.016}}}, "ground_state": {"method": "r²SCAN", "program": "dft", "energy_above_hull_meV_per_atom": 19, "magnetic_order": "ferromagnetic"}, "notes_on_the_results": {"notes": ["Spin–orbit coupling is added to the collinear state by second variation. In r²SCAN the spin moments within atomic spheres are Hf −0.10, Ni1 0.62, Ni2 0.29 μB.", "The crystal and its order are cubic, so to second order in the coupling no direction is favoured. The fourth-order constant that is left isn't calculated. In a metal it is usually some hundredths of a MJ/m³, but can be much more where an atom has a large orbital moment.", "The remaining notes are on the crystal's structure and ground state.", "Learned potentials relaxed some other structures of this formula and put them higher, and DFT didn't calculate them, so one may still be lower."]}, "run_times": {"this_property": ["r²SCAN single point with force-theorem magnetic anisotropy (6 atoms, 8×8×8 k-mesh, spin-polarised): 47 s on 4 vCPUs (AMD EPYC)."]}}